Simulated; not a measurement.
{"material": "amorphous Hf₀.₇Mg₀.₃O₁.₂₄N₀.₃₁ on SiGe", "family": "amorphous insulators on silicon, germanium and other cubic channels", "design": {"channel": "SiGe", "host": "Hf", "guest": "Mg", "share": 0.3, "nitrogen": 0.2}, "what": "one periodic stack of amorphous Hf₀.₇Mg₀.₃O₁.₂₄N₀.₃₁ and SiGe(001), with two interfaces", "formula": "Hf35Mg15Ge44N18O74Si44", "method": "A stack is periodic, with two abrupt interfaces on SiGe(001), and has no native oxide, interlayer, hydrogen or fixed charge. The insulator has just enough extra anions to take the electrons of the faces' cut bonds. The channel is an unstrained, ordered cell of eight atoms, and not a random alloy. The insulator was melted and quenched between the faces by the learned potential PET-MAD, with every mass set to 25 u, under restraints that keep the channel whole, its back bonds free of anions, the anions apart and the film unpolarised. Then r²SCAN relaxed it for up to about eight steps at one k-point, with the channel's inner planes held, and lined up the two sides by the potentials at their atoms. The insulator's edges are medians over 6 cells of the glass alone, which PET-MAD quenched and r²SCAN relaxed. They are from PBE0 with 1/ε∞ of exact exchange, in one snapshot of PET-MAD's zero-point and 300 K vibrations. The channel's edges are HSE06's at r²SCAN's lattice, with the valence edge raised as spin–orbit coupling raises r²SCAN's. The code is our DFT code, but for the channel's lattice and spin–orbit shift and the glass's ε∞, which are VASP's.", "check_against_measurements": {"summary": "This method failed its check, against internal photoemission from one group on 12 channels and photoemission from seven groups on silicon. Between channels, a change in the insulator's conduction edge over the channel's valence edge was 0.68 eV off (root mean square), where 0.5 was allowed and predicting no change gives 0.70. A change of insulator was 0.69 eV off for electrons, against 0.64, and 0.87 for holes, against 0.92. Without silica, both were about twice as far off as predicting no change. Against internal photoemission, the conduction edges of insulators other than silica lay 0.5 eV too low on silicon, on average, and 0.5 eV too high on germanium. Barriers for holes were 0.7 eV too high on average, and Al₂O₃'s and HfO₂'s on silicon 0.9 to 2.3 eV too high. Nine of the alloy channels weren't compared, SiGe among them. The channel's gap, which the barrier for electrons subtracts, is unchecked, as are the density, the permittivity and the bonds.", "properties": {}}, "caveats": ["The potential feels no long-range field, and it sets where the ions near the interface end up, and so the interface's dipole. Melting eight pairs again in r²SCAN moved their mean barriers by up to 0.7 eV, and the standard errors leave that out.", "A stack has a gap if r²SCAN gives it over 0.3 eV at its one k-point. The others are averaged in, and the mean is unsound if they are the majority.", "By our own rule, a cell is partly crystallised if its cations' strongest Bragg peak is over half a perfect crystal's. Glassy ones have 0.15 to 0.4 of it, and some lie between.", "The hybrid's gaps of these glasses can miss those of real films by about 2 eV either way. Silica's is 9.9 eV against a measured 8.9 (Afanas'ev and Stesmans, 2000)."], "this_stack": {"electron_barrier_ev": 2.238, "hole_barrier_ev": 1.652, "r2scan_gap_at_one_k_point_ev": 0.572}, "mean_of_all_stacks": {"electron_barrier_ev": 1.957, "hole_barrier_ev": 1.932, "percent_with_a_gap": 70.0}, "partly_crystallised": false, "strongest_bragg_peak_of_the_cations": 0.232, "mean_atom_of_the_channel_faces": {"bonds_to_insulator_anions": 1.875, "bonds_to_insulator_cations": 0.0, "bonds_along_the_face": 0.0, "share_with_under_four_bonds": 0.125}, "largest_force_left_ev_angstrom": 0.08, "quench_ps": 14.1, "structure_from_learned_potential": {"lattice_angstrom": [[11.106, 0.0, 0.0], [0.0, 11.106, 0.0], [0.0, 0.0, 31.791]], "sites_fractional": [["Si", 0.9798, 0.9599, 0.4448], ["Ge", 0.2635, 0.2854, 0.4383], ["Si", 0.9805, 0.4938, 0.4374], ["Ge", 0.2803, 0.7671, 0.4402], ["Si", 0.4787, 0.9847, 0.4334], ["Ge", 0.7772, 0.2763, 0.4347], ["Si", 0.4865, 0.4789, 0.4319], ["Ge", 0.7332, 0.7719, 0.4285], ["Si", 0.1175, 0.3853, 0.3933], ["Ge", 0.3694, 0.1322, 0.3953], ["Si", 0.1272, 0.8738, 0.3976], ["Ge", 0.3796, 0.625, 0.3922], ["Si", 0.6219, 0.3693, 0.3904], ["Ge", 0.8937, 0.1195, 0.3983], ["Si", 0.6096, 0.8902, 0.385], ["Ge", 0.8683, 0.6237, 0.3925], ["Si", 0.0062, 0.2486, 0.3509], ["Ge", 0.244, 0.0023, 0.3514], ["Si", 0.0042, 0.7493, 0.3518], ["Ge", 0.2451, 0.5045, 0.3495], ["Si", 0.5005, 0.2433, 0.3493], ["Ge", 0.7547, 0.0108, 0.3496], ["Si", 0.5013, 0.748, 0.3473], ["Ge", 0.7445, 0.4991, 0.3484], ["Si", 0.1223, 0.125, 0.3057], ["Ge", 0.3778, 0.375, 0.3057], ["Si", 0.1223, 0.625, 0.3057], ["Ge", 0.3778, 0.875, 0.3057], ["Si", 0.6223, 0.125, 0.3057], ["Ge", 0.8778, 0.375, 0.3057], ["Si", 0.6223, 0.625, 0.3057], ["Ge", 0.8778, 0.875, 0.3057], ["Si", 0.0027, 0.0, 0.262], ["Ge", 0.2472, 0.25, 0.262], ["Si", 0.0027, 0.5, 0.262], ["Ge", 0.2472, 0.75, 0.262], ["Si", 0.5027, 0.0, 0.262], ["Ge", 0.7472, 0.25, 0.262], ["Si", 0.5027, 0.5, 0.262], ["Ge", 0.7472, 0.75, 0.262], ["Si", 0.1223, 0.375, 0.2183], ["Ge", 0.3778, 0.125, 0.2183], ["Si", 0.1223, 0.875, 0.2183], ["Ge", 0.3778, 0.625, 0.2183], ["Si", 0.6223, 0.375, 0.2183], ["Ge", 0.8778, 0.125, 0.2183], ["Si", 0.6223, 0.875, 0.2183], ["Ge", 0.8778, 0.625, 0.2183], ["Si", 0.0027, 0.25, 0.1747], ["Ge", 0.2472, 0.0, 0.1747], ["Si", 0.0027, 0.75, 0.1747], ["Ge", 0.2472, 0.5, 0.1747], ["Si", 0.5027, 0.25, 0.1747], ["Ge", 0.7472, 0.0, 0.1747], ["Si", 0.5027, 0.75, 0.1747], ["Ge", 0.7472, 0.5, 0.1747], ["Si", 0.1223, 0.125, 0.131], ["Ge", 0.3778, 0.375, 0.131], ["Si", 0.1223, 0.625, 0.131], ["Ge", 0.3778, 0.875, 0.131], ["Si", 0.6223, 0.125, 0.131], ["Ge", 0.8778, 0.375, 0.131], ["Si", 0.6223, 0.625, 0.131], ["Ge", 0.8778, 0.875, 0.131], ["Si", 0.0057, 0.0012, 0.0864], ["Ge", 0.2468, 0.2496, 0.0847], ["Si", 0.0084, 0.4977, 0.0854], ["Ge", 0.2495, 0.7494, 0.0847], ["Si", 0.5049, 0.0005, 0.086], ["Ge", 0.7486, 0.2479, 0.0859], ["Si", 0.5016, 0.5031, 0.0891], ["Ge", 0.7512, 0.7473, 0.0884], ["Si", 0.1228, 0.3742, 0.0372], ["Ge", 0.3898, 0.1316, 0.0417], ["Si", 0.1274, 0.8812, 0.0415], ["Ge", 0.3935, 0.6298, 0.0417], ["Si", 0.6166, 0.3773, 0.0468], ["Ge", 0.8878, 0.132, 0.0405], ["Si", 0.628, 0.8714, 0.044], ["Ge", 0.8886, 0.6325, 0.045], ["Si", 0.0247, 0.2281, 0.991], ["Ge", 0.2461, 0.0244, 0.9977], ["Si", 0.9867, 0.7756, 0.9996], ["Ge", 0.2866, 0.4825, 0.9989], ["Si", 0.4965, 0.2724, 0.9974], ["Ge", 0.7845, 0.9678, 0.0046], ["Si", 0.5423, 0.7296, 0.9968], ["Ge", 0.7406, 0.513, 0.0079], ["O", 0.5702, 0.2152, 0.9603], ["Hf", 0.5303, 0.6571, 0.6087], ["O", 0.2744, 0.0444, 0.7754], ["O", 0.4578, 0.4813, 0.595], ["Mg", 0.4036, 0.8818, 0.9178], ["O", 0.6398, 0.1685, 0.7381], ["Hf", 0.8882, 0.4203, 0.9131], ["Hf", 0.317, 0.3859, 0.7499], ["Hf", 0.0331, 0.5662, 0.5385], ["O", 0.2001, 0.2345, 0.4835], ["O", 0.5267, 0.0163, 0.6894], ["O", 0.7086, 0.3521, 0.8075], ["O", 0.5653, 0.039, 0.4711], ["O", 0.7776, 0.8477, 0.5649], ["Hf", 0.1423, 0.3918, 0.8591], ["O", 0.8488, 0.6284, 0.5182], ["Hf", 0.3637, 0.1051, 0.5739], ["O", 0.0628, 0.7047, 0.9642], ["O", 0.0593, 0.4733, 0.914], ["Hf", 0.7723, 0.6094, 0.6713], ["O", 0.4727, 0.6286, 0.8007], ["O", 0.4086, 0.6923, 0.6547], ["O", 0.9681, 0.2492, 0.9436], ["O", 0.2917, 0.8687, 0.7023], ["Hf", 0.2526, 0.6456, 0.6803], ["O", 0.5906, 0.8201, 0.6314], ["Mg", 0.9106, 0.855, 0.9129], ["Hf", 0.1678, 0.1287, 0.9126], ["Hf", 0.0507, 0.2208, 0.7092], ["O", 0.3554, 0.5452, 0.7243], ["O", 0.5254, 0.8198, 0.7344], ["Mg", 0.5943, 0.7436, 0.8362], ["Hf", 0.0238, 0.4604, 0.6475], ["O", 0.6665, 0.8604, 0.7981], ["Mg", 0.4959, 0.644, 0.7396], ["Hf", 0.6199, 0.1377, 0.5232], ["N", 0.022, 0.7367, 0.8735], ["N", 0.0011, 0.1984, 0.7745], ["N", 0.8693, 0.7651, 0.6692], ["N", 0.4034, 0.8692, 0.4587], ["Mg", 0.4633, 0.8572, 0.6776], ["O", 0.5726, 0.5537, 0.463], ["O", 0.394, 0.2721, 0.7125], ["Hf", 0.8653, 0.2762, 0.8201], ["O", 0.1494, 0.7662, 0.6467], ["O", 0.9759, 0.5733, 0.6016], ["Hf", 0.3541, 0.6789, 0.8461], ["O", 0.0263, 0.9933, 0.8996], ["O", 0.05, 0.5689, 0.473], ["O", 0.8998, 0.7128, 0.7791], ["Mg", 0.8305, 0.3563, 0.5247], ["Mg", 0.641, 0.2403, 0.9067], ["Hf", 0.8822, 0.1675, 0.6057], ["Hf", 0.626, 0.3867, 0.5947], ["O", 0.5202, 0.6243, 0.877], ["O", 0.5416, 0.0617, 0.8061], ["Mg", 0.8922, 0.1265, 0.8988], ["O", 0.2062, 0.5328, 0.5502], ["O", 0.4941, 0.8854, 0.8629], ["Hf", 0.8675, 0.8118, 0.5134], ["O", 0.1598, 0.0937, 0.6941], ["Mg", 0.5817, 0.2337, 0.7907], ["N", 0.9867, 0.9641, 0.4975], ["Hf", 0.8934, 0.9477, 0.6756], ["O", 0.155, 0.6922, 0.7343], ["N", 0.9331, 0.5378, 0.6943], ["O", 0.0305, 0.8939, 0.7214], ["O", 0.3883, 0.3873, 0.4522], ["O", 0.1545, 0.3616, 0.7212], ["O", 0.2653, 0.779, 0.8965], ["Mg", 0.3865, 0.9787, 0.8232], ["O", 0.6652, 0.6211, 0.7193], ["O", 0.7048, 0.6114, 0.8148], ["N", 0.1382, 0.1347, 0.9784], ["N", 0.8788, 0.8636, 0.9764], ["O", 0.7733, 0.0412, 0.6387], ["O", 0.0594, 0.9618, 0.8026], ["Hf", 0.199, 0.8844, 0.7569], ["N", 0.7593, 0.8089, 0.8742], ["N", 0.684, 0.7852, 0.4839], ["O", 0.0057, 0.1469, 0.5611], ["O", 0.7972, 0.5656, 0.8942], ["Hf", 0.6771, 0.9757, 0.8513], ["O", 0.7378, 0.2356, 0.487], ["O", 0.4731, 0.38, 0.7894], ["Mg", 0.7267, 0.7278, 0.7633], ["N", 0.5294, 0.6998, 0.5457], ["Mg", 0.6526, 0.6758, 0.9172], ["O", 0.7517, 0.0921, 0.5613], ["Hf", 0.6688, 0.9476, 0.597], ["O", 0.5128, 0.7887, 0.9521], ["Hf", 0.6604, 0.6053, 0.5141], ["Hf", 0.9095, 0.03, 0.7701], ["Hf", 0.1468, 0.6349, 0.9136], ["Hf", 0.5236, 0.8517, 0.5101], ["O", 0.328, 0.0202, 0.6262], ["Hf", 0.6094, 0.9734, 0.7498], ["Hf", 0.9813, 0.7033, 0.724], ["O", 0.2594, 0.2632, 0.5776], ["O", 0.2946, 0.0039, 0.9428], ["Mg", 0.1181, 0.2641, 0.5347], ["N", 0.2472, 0.5422, 0.8616], ["O", 0.9984, 0.3948, 0.5364], ["O", 0.2422, 0.0424, 0.8596], ["O", 0.8781, 0.3961, 0.4557], ["N", 0.524, 0.9899, 0.5551], ["O", 0.2242, 0.3141, 0.8056], ["N", 0.6754, 0.5511, 0.6202], ["Hf", 0.5759, 0.4778, 0.83], ["O", 0.9648, 0.4239, 0.841], ["O", 0.0195, 0.7815, 0.5529], ["Hf", 0.1538, 0.1458, 0.8083], ["O", 0.9064, 0.1054, 0.7086], ["O", 0.5075, 0.2348, 0.5559], ["O", 0.7982, 0.313, 0.5872], ["O", 0.2807, 0.5442, 0.9475], ["N", 0.2022, 0.4987, 0.6443], ["O", 0.5952, 0.2659, 0.6393], ["O", 0.8051, 0.4284, 0.9674], ["O", 0.398, 0.3705, 0.9777], ["Hf", 0.1351, 0.8751, 0.8571], ["Hf", 0.5345, 0.1906, 0.6901], ["N", 0.0178, 0.9683, 0.6229], ["O", 0.2368, 0.0159, 0.5446], ["Mg", 0.3821, 0.4129, 0.9123], ["O", 0.9846, 0.2776, 0.6487], ["O", 0.2467, 0.2914, 0.9005], ["O", 0.7167, 0.072, 0.9019], ["O", 0.8748, 0.8513, 0.4426], ["O", 0.6727, 0.4374, 0.5344], ["Mg", 0.9946, 0.753, 0.616], ["Hf", 0.2869, 0.4375, 0.5924], ["Hf", 0.8582, 0.6747, 0.8464], ["N", 0.2628, 0.8136, 0.8116], ["Hf", 0.1865, 0.9526, 0.6572], ["O", 0.537, 0.371, 0.8801], ["O", 0.6429, 0.6254, 0.9799], ["N", 0.8054, 0.0899, 0.818], ["Hf", 0.0686, 0.9743, 0.5555], ["O", 0.8082, 0.2827, 0.8829], ["O", 0.0562, 0.205, 0.8617], ["O", 0.7804, 0.9313, 0.7327]]}, "structure_after_r2scan": {"lattice_angstrom": [[11.106, 0.0, 0.0], [0.0, 11.106, 0.0], [0.0, 0.0, 31.791]], "sites_fractional": [["Si", 0.9704, 0.9616, 0.4465], ["Ge", 0.2584, 0.2855, 0.4395], ["Si", 0.9749, 0.4936, 0.4386], ["Ge", 0.288, 0.7819, 0.4283], ["Si", 0.4782, 0.9874, 0.4331], ["Ge", 0.7726, 0.2765, 0.4362], ["Si", 0.4849, 0.4749, 0.4335], ["Ge", 0.7287, 0.7722, 0.4295], ["Si", 0.1138, 0.3847, 0.3947], ["Ge", 0.3667, 0.1353, 0.3964], ["Si", 0.1154, 0.8778, 0.3973], ["Ge", 0.3802, 0.6181, 0.3911], ["Si", 0.62, 0.3682, 0.3914], ["Ge", 0.8881, 0.1208, 0.3995], ["Si", 0.6086, 0.8904, 0.3856], ["Ge", 0.8617, 0.624, 0.3941], ["Si", 0.0048, 0.2478, 0.3513], ["Ge", 0.2451, 0.0015, 0.3515], ["Si", 0.9991, 0.747, 0.3514], ["Ge", 0.2416, 0.5001, 0.3489], ["Si", 0.4995, 0.2432, 0.3493], ["Ge", 0.7537, 0.0094, 0.3494], ["Si", 0.5008, 0.7489, 0.3471], ["Ge", 0.7429, 0.4972, 0.3487], ["Si", 0.1223, 0.125, 0.3057], ["Ge", 0.3778, 0.375, 0.3057], ["Si", 0.1223, 0.625, 0.3057], ["Ge", 0.3778, 0.875, 0.3057], ["Si", 0.6223, 0.125, 0.3057], ["Ge", 0.8778, 0.375, 0.3057], ["Si", 0.6223, 0.625, 0.3057], ["Ge", 0.8778, 0.875, 0.3057], ["Si", 0.0027, 0.0, 0.262], ["Ge", 0.2472, 0.25, 0.262], ["Si", 0.0027, 0.5, 0.262], ["Ge", 0.2472, 0.75, 0.262], ["Si", 0.5027, 0.0, 0.262], ["Ge", 0.7472, 0.25, 0.262], ["Si", 0.5027, 0.5, 0.262], ["Ge", 0.7472, 0.75, 0.262], ["Si", 0.1223, 0.375, 0.2183], ["Ge", 0.3778, 0.125, 0.2183], ["Si", 0.1223, 0.875, 0.2183], ["Ge", 0.3778, 0.625, 0.2183], ["Si", 0.6223, 0.375, 0.2183], ["Ge", 0.8778, 0.125, 0.2183], ["Si", 0.6223, 0.875, 0.2183], ["Ge", 0.8778, 0.625, 0.2183], ["Si", 0.0027, 0.25, 0.1747], ["Ge", 0.2472, 0.0, 0.1747], ["Si", 0.0027, 0.75, 0.1747], ["Ge", 0.2472, 0.5, 0.1747], ["Si", 0.5027, 0.25, 0.1747], ["Ge", 0.7472, 0.0, 0.1747], ["Si", 0.5027, 0.75, 0.1747], ["Ge", 0.7472, 0.5, 0.1747], ["Si", 0.1223, 0.125, 0.131], ["Ge", 0.3778, 0.375, 0.131], ["Si", 0.1223, 0.625, 0.131], ["Ge", 0.3778, 0.875, 0.131], ["Si", 0.6223, 0.125, 0.131], ["Ge", 0.8778, 0.375, 0.131], ["Si", 0.6223, 0.625, 0.131], ["Ge", 0.8778, 0.875, 0.131], ["Si", 0.0047, 0.0008, 0.0868], ["Ge", 0.2463, 0.2482, 0.0851], ["Si", 0.0081, 0.4964, 0.0862], ["Ge", 0.25, 0.7487, 0.0856], ["Si", 0.5036, 0.9998, 0.0869], ["Ge", 0.7481, 0.2475, 0.0868], ["Si", 0.5013, 0.5027, 0.0895], ["Ge", 0.7516, 0.7467, 0.0888], ["Si", 0.1196, 0.3706, 0.0375], ["Ge", 0.3873, 0.1276, 0.0423], ["Si", 0.1262, 0.878, 0.0427], ["Ge", 0.3889, 0.6261, 0.0421], ["Si", 0.6165, 0.3758, 0.0477], ["Ge", 0.8839, 0.1309, 0.0409], ["Si", 0.6222, 0.8678, 0.0447], ["Ge", 0.8875, 0.6289, 0.0457], ["Si", 0.0224, 0.2234, 0.9919], ["Ge", 0.2421, 0.0199, 0.9994], ["Si", 0.9878, 0.7702, 0.0015], ["Ge", 0.2831, 0.4768, 0.0001], ["Si", 0.495, 0.2699, 0.9999], ["Ge", 0.7871, 0.9572, 0.0089], ["Si", 0.5388, 0.7237, 0.9982], ["Ge", 0.7403, 0.5089, 0.0089], ["O", 0.5705, 0.2105, 0.9637], ["Hf", 0.5208, 0.6551, 0.6101], ["O", 0.2678, 0.0356, 0.7776], ["O", 0.4489, 0.4798, 0.597], ["Mg", 0.3941, 0.8708, 0.9189], ["O", 0.6327, 0.1614, 0.7407], ["Hf", 0.8822, 0.4114, 0.9127], ["Hf", 0.3097, 0.3757, 0.7522], ["Hf", 0.0268, 0.5663, 0.54], ["O", 0.1991, 0.232, 0.4854], ["O", 0.5205, 0.0092, 0.6922], ["O", 0.6991, 0.3416, 0.81], ["O", 0.5611, 0.0355, 0.4723], ["O", 0.773, 0.8504, 0.5652], ["Hf", 0.1366, 0.3815, 0.8606], ["O", 0.8424, 0.6247, 0.5197], ["Hf", 0.3556, 0.1043, 0.5745], ["O", 0.0633, 0.6967, 0.9668], ["O", 0.0532, 0.4644, 0.9153], ["Hf", 0.7667, 0.6037, 0.6712], ["O", 0.4648, 0.6205, 0.8018], ["O", 0.404, 0.684, 0.6585], ["O", 0.9621, 0.241, 0.9453], ["O", 0.2868, 0.8664, 0.7042], ["Hf", 0.2452, 0.6344, 0.6816], ["O", 0.5823, 0.8184, 0.6324], ["Mg", 0.9023, 0.8456, 0.9146], ["Hf", 0.1605, 0.119, 0.9141], ["Hf", 0.041, 0.2129, 0.7106], ["O", 0.3459, 0.5347, 0.7261], ["O", 0.5241, 0.8098, 0.737], ["Mg", 0.5851, 0.735, 0.8368], ["Hf", 0.0116, 0.4522, 0.6459], ["O", 0.6611, 0.8546, 0.8006], ["Mg", 0.489, 0.6334, 0.74], ["Hf", 0.6112, 0.1376, 0.5246], ["N", 0.0127, 0.7276, 0.8758], ["N", 0.9926, 0.1862, 0.7767], ["N", 0.8638, 0.7587, 0.6713], ["N", 0.3988, 0.869, 0.4571], ["Mg", 0.4591, 0.8491, 0.6809], ["O", 0.5667, 0.552, 0.4651], ["O", 0.3912, 0.2615, 0.7161], ["Hf", 0.8563, 0.2653, 0.8214], ["O", 0.1479, 0.7608, 0.6479], ["O", 0.9665, 0.5736, 0.6025], ["Hf", 0.3458, 0.671, 0.8467], ["O", 0.0196, 0.9836, 0.9025], ["O", 0.0451, 0.5675, 0.4743], ["O", 0.8912, 0.705, 0.7804], ["Mg", 0.8248, 0.3557, 0.5268], ["Mg", 0.6361, 0.2311, 0.9088], ["Hf", 0.8727, 0.1645, 0.6071], ["Hf", 0.6179, 0.3846, 0.5961], ["O", 0.5128, 0.6146, 0.8786], ["O", 0.5343, 0.0547, 0.8091], ["Mg", 0.8862, 0.1159, 0.899], ["O", 0.2004, 0.5376, 0.5523], ["O", 0.4839, 0.8738, 0.8643], ["Hf", 0.8616, 0.8084, 0.5141], ["O", 0.1488, 0.0831, 0.6968], ["Mg", 0.5691, 0.2266, 0.7926], ["N", 0.9786, 0.9628, 0.4989], ["Hf", 0.8871, 0.9413, 0.6769], ["O", 0.1475, 0.6848, 0.7348], ["N", 0.9275, 0.5294, 0.694], ["O", 0.0192, 0.8848, 0.7246], ["O", 0.3825, 0.3883, 0.4537], ["O", 0.1479, 0.3489, 0.7248], ["O", 0.2559, 0.769, 0.8975], ["Mg", 0.3784, 0.97, 0.8249], ["O", 0.6605, 0.6119, 0.7193], ["O", 0.696, 0.6042, 0.8156], ["N", 0.1358, 0.1307, 0.9806], ["N", 0.8763, 0.8553, 0.979], ["O", 0.7669, 0.0353, 0.6399], ["O", 0.0528, 0.9532, 0.8051], ["Hf", 0.1905, 0.8773, 0.7581], ["N", 0.7493, 0.799, 0.8771], ["N", 0.679, 0.7826, 0.485], ["O", 0.9979, 0.1434, 0.563], ["O", 0.7886, 0.5557, 0.8945], ["Hf", 0.6696, 0.9672, 0.8538], ["O", 0.7323, 0.2335, 0.4883], ["O", 0.4628, 0.3725, 0.7927], ["Mg", 0.7167, 0.7257, 0.7628], ["N", 0.5234, 0.7013, 0.5468], ["Mg", 0.6456, 0.6684, 0.9177], ["O", 0.74, 0.095, 0.5634], ["Hf", 0.6608, 0.945, 0.5979], ["O", 0.5051, 0.7811, 0.9537], ["Hf", 0.6545, 0.6022, 0.5163], ["Hf", 0.903, 0.0182, 0.7718], ["Hf", 0.1383, 0.6258, 0.9144], ["Hf", 0.517, 0.8493, 0.5104], ["O", 0.322, 0.0245, 0.6275], ["Hf", 0.6034, 0.9676, 0.7522], ["Hf", 0.9736, 0.6944, 0.7254], ["O", 0.2503, 0.2617, 0.5784], ["O", 0.2894, 0.9941, 0.9453], ["Mg", 0.1102, 0.2601, 0.5356], ["N", 0.2401, 0.5326, 0.8625], ["O", 0.9935, 0.3933, 0.5391], ["O", 0.2362, 0.0317, 0.8621], ["O", 0.8742, 0.3952, 0.4575], ["N", 0.5163, 0.9883, 0.5555], ["O", 0.2176, 0.3027, 0.8078], ["N", 0.6671, 0.5521, 0.6196], ["Hf", 0.5684, 0.4698, 0.832], ["O", 0.9569, 0.4111, 0.8433], ["O", 0.0149, 0.7777, 0.5531], ["Hf", 0.1461, 0.1354, 0.8102], ["O", 0.8966, 0.0969, 0.7109], ["O", 0.5007, 0.2351, 0.5582], ["O", 0.7938, 0.3148, 0.5901], ["O", 0.2756, 0.5369, 0.9489], ["N", 0.1906, 0.49, 0.6454], ["O", 0.5925, 0.268, 0.6426], ["O", 0.8029, 0.4254, 0.9681], ["O", 0.3941, 0.3648, 0.9802], ["Hf", 0.1268, 0.8652, 0.8586], ["Hf", 0.5306, 0.1835, 0.692], ["N", 0.0129, 0.9602, 0.6243], ["O", 0.2292, 0.0125, 0.5459], ["Mg", 0.3746, 0.4056, 0.9132], ["O", 0.9747, 0.2691, 0.6506], ["O", 0.2396, 0.2823, 0.9026], ["O", 0.7103, 0.0604, 0.9051], ["O", 0.8724, 0.848, 0.4435], ["O", 0.665, 0.4332, 0.5355], ["Mg", 0.992, 0.7512, 0.6175], ["Hf", 0.2786, 0.4356, 0.593], ["Hf", 0.8479, 0.6676, 0.8473], ["N", 0.2527, 0.8041, 0.8129], ["Hf", 0.1838, 0.9477, 0.6582], ["O", 0.5311, 0.3621, 0.8827], ["O", 0.6413, 0.6223, 0.982], ["N", 0.8018, 0.0773, 0.8214], ["Hf", 0.0614, 0.9714, 0.557], ["O", 0.8012, 0.2711, 0.8845], ["O", 0.0491, 0.1934, 0.8637], ["O", 0.7715, 0.9215, 0.7344]]}, "definitions": "The barrier for holes is the channel's valence edge less the insulator's, and that for electrons is the insulator's conduction edge less the channel's. By our own rule, the glass's valence edge passes over one filled level for every 20 anions, which in oxides usually puts it 0.2 to 0.7 eV under the highest, and with nitrogen can put it further. Its conduction edge passes over up to as many empty levels that are spread over fewer than ten atoms.", "run_times": ["r²SCAN and HSE06 on the channel's crystal in our DFT code (8 atoms): 40 s on 16 vCPUs (AMD EPYC).", "melt, quench and vibrations of the glass with PET-MAD, 6 runs (109 atoms): 2,647 to 2,708 s each on 4 vCPUs (AMD EPYC).", "r²SCAN relaxation of the glass in our DFT code, 6 runs (109 atoms): 307 to 962 s each on 16 vCPUs (AMD EPYC, Intel Xeon).", "levels of the glass in our DFT code, once with HSE06 and twice with dielectric-dependent PBE0, 6 runs (109 atoms): 606 to 1,648 s each on 16 vCPUs (AMD EPYC, Intel Xeon).", "melt and quench of the insulator on the channel with PET-MAD, 10 runs (230 atoms): 493 to 1,483 s each on 16 vCPUs (AMD EPYC, Intel Xeon).", "r²SCAN relaxation of the stack in our DFT code, 10 runs (230 atoms): 361 to 1,112 s each on 16 vCPUs (AMD EPYC, Intel Xeon)."]}